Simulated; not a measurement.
{"film": "organosilicate glass (SiCOH) with one methyl group to three Si", "gas": "N₂", "method": "Plane-wave PAW DFT in VASP 6.6.1, at Γ, in fixed periodic cells with one neutral molecule or atom of the gas. The learned potential PET-MAD-S 1.6, with D3, proposed the sites and paths, and chose the optimiser's steps. Any structure here was then relaxed on r²SCAN+rVV10's own forces, with a cutoff of 400 eV and VASP's standard PAW datasets for most non-metals. Those settings also gave the vibrations, and leave multiple bonds such as N₂'s about 1% too long. Energies are single points at those structures, with more accurate datasets and a cutoff of 600 eV, in r²SCAN+rVV10, rev-vdW-DF2, PBE0-D3(BJ) and r²SCAN. The last lacks long-range dispersion, and any of them may prefer another site or path than the first's. Spin is assumed to be absent. Energies have no zero-point or thermal term, unless they say so.", "cells": "The film is modelled by 5 periodic cells, with no surface, which were chosen from 12 for a low energy and a wide gap. Each was built from chosen groups, with no dangling bond, by Wooten, Winer and Weaire's bond switching on our own rough springs, at a chosen 1.72 g/cm³, so its chemistry is assumed, and a deposited film has more defects. The learned potential PET-MAD-S 1.6 then relaxed each, with or without a brief anneal, and kept whichever of 60 or more local disturbances lowered it, and r²SCAN+rVV10 relaxed it to zero stress. This case tried 5 of them, with their atoms relaxed again in VASP.", "check_against_measurements": "This case has no verdict of its own. r²SCAN+rVV10's medians, with zero-point energy, were compared with measurements by marks that were set beforehand. Plain, melt-quenched amorphous SiO₂ passes, against silica glass. For He, Ne, H₂, O₂, Ar and N₂ the barriers to diffusion are off by 0.11 eV (14%) on average, and the permeabilities, at 200 to 1,000 °C, by a factor of 5. With Kr too, the permeabilities' activation energies are off by 0.16 eV (19%). Ar's barriers are too high, and O₂'s and N₂'s too low. SiO₂ of ordinary density that was built by bond switching is too open: its permeabilities are about 30 times too high, and their activation energies just miss their mark of 25%. A looser set of four barriers to diffusion, whose real films may differ from these cells, is off by 44%, and misses its mark of 35%. He's in amorphous ZrSiO₄ is within 1%, and water's is too low by under 10% in SiO₂ and by about a quarter in porous SiCOH, but H₂'s in hydrogenated carbon is six times too high. Against membranes that probably have pores or defects, with no mark, the activation energies of He and H₂ in SiC:H are six to eight times too high, and in the most methylated SiCOH, He's is about 20% too high and CO₂'s a third of the measured one. So a deposited film may pass a gas far more easily than these cells do.", "known_errors": "These are of the barrier to permeation in r²SCAN+rVV10, with percentages of the values' mean size. A case's cells scatter by 0.42 eV (37%) on average, as a standard deviation, so a median of five is itself rough. In cells of 22 films, nearly all of light elements, eight k-points or single points in a second code (our DFT code) each moved it by under 0.01 eV (under 1%) on average. Relaxing at the final settings moved it by 0.02 eV (1%), mostly through one cell that fell by a fifth. In the learned potential, eight copies of the cell with one molecule lowered it by 0.04 eV (3%) on average, and by up to 0.12 eV, in the 20 that converged. A harder search from another seed gave the same value, to 0.03 eV, in 24 of 28 cells, a lower one in two, a higher one in one, and no path in one. ", "film_alone": {"atoms_in_a_cell": {"Si": 30, "C": 10, "O": 55, "H": 30}, "density_g_per_cm3": 1.81, "median_gap_at_Γ_eV": {"r²SCAN+rVV10": 6.2, "rev-vdW-DF2": 5.37, "PBE0-D3(BJ)": 8.0, "r²SCAN": 6.34}}, "definitions": "A cell's path is the lowest that was found on which the gas can go on without end, in any one direction, through the periodic film. A window is a narrow place between two voids, and a top is a maximum of the energy along a path. The barrier to permeation is the highest top's energy minus the free gas's, and is negative where the whole path lies below that. The barrier to diffusion is that top's energy minus the cell's lowest site's, for a gas that has come to equilibrium among the sites. The gas has to stay whole, with no new covalent bond, though it may bind to a metal's ion, and H₂O, NH₃, HF and H₂ to any cation. Nothing here includes pinholes, cracks, grain boundaries, pores wider than a cell or transport after a reaction, any of which can carry far more in a real film. The potential searched the windows, dropping any hop in which the gas reacts, and it alone shows that a path joins up. DFT converged those of its tops that could be the highest, and their rivals, and then relaxed to both sides of the highest. A ring is a loop of the film's bonds at that top. The gas is followed in straight lines from the top to the minima on both sides, and may cross the smallest ring well before or after the top, which counts only if that ring is still whole. A larger ring is also named if one was found around the gas at the top. A top's lowest vibration is taken for the one along the path, and is left out. The gas's vibrations are harmonic, with the film held. One whose force constant is negative or under 0.05 eV/Å² is listed as soft, and is raised to that wherever it's used. The film's strain energy is that of its atoms as they stand, with the gas taken away, minus the relaxed film's. Two of the film's atoms count as bonded up to 0.33 Å beyond their covalent radii's sum, but not a metal to a metal, Si or Ge, nor two cations that only share an edge. A bond is listed as broken or made only if their distance also changes by more than 0.5 Å.", "cells_with_a_value": 5, "doubts": ["Some of these results are doubtful; see the notes after them."], "median_barrier_to_permeation_eV": {"r²SCAN+rVV10": 0.4, "rev-vdW-DF2": 0.49, "PBE0-D3(BJ)": 0.48, "r²SCAN": 0.63}, "methods_with_dispersion_agree_on_that": {"on_the_sign": true, "spread_eV": 0.09, "as_a_percent_of_r²SCAN+rVV10's": 22}, "median_barrier_to_diffusion_eV": {"r²SCAN+rVV10": 0.66, "rev-vdW-DF2": 0.77, "PBE0-D3(BJ)": 0.76, "r²SCAN": 0.72}, "r²SCAN+rVV10's_medians_with_the_gas's_zero-point_energy_eV": {"permeation": 0.44, "diffusion": 0.69}, "rough_permeability": {"about": "By transition-state theory at each cell's highest top alone: (kT/h) × (q_top/q_gas) × exp(−E/kT) × L²/(3V) ÷ RT. E is the barrier to permeation with no zero-point energy, L the path's repeat and V the cell's volume. q_top is the partition function of the gas's vibrations there, less the lowest, and q_gas the free ideal gas's in a unit volume, both from the bottoms of their wells. Every method takes r²SCAN+rVV10's vibrations. For a dilute gas, the flux through a film is this times the difference in pressure, divided by the thickness. It leaves out other paths and tops, tunnelling, the film's own motion and any change in the film on heating. It's therefore uncertain by a power of ten at best, and by many where the barrier is high, the film is cold or the cells differ.", "median_log10_of_mol_per_m_s_Pa": {"25 °C": {"r²SCAN+rVV10": -22.3, "rev-vdW-DF2": -23.8, "PBE0-D3(BJ)": -23.6, "r²SCAN": -26.2}, "200 °C": {"r²SCAN+rVV10": -19.5, "rev-vdW-DF2": -20.4, "PBE0-D3(BJ)": -20.3, "r²SCAN": -22.0}, "400 °C": {"r²SCAN+rVV10": -18.0, "rev-vdW-DF2": -18.6, "PBE0-D3(BJ)": -18.6, "r²SCAN": -19.7}}, "r²SCAN+rVV10's_in_each_cell": {"25 °C": [-21.7, -15.1, -24.9, -22.3, -23.7], "200 °C": [-19.1, -14.6, -21.1, -19.5, -20.3], "400 °C": [-17.7, -14.3, -19.1, -18.0, -18.5]}}, "by_cell": {"cell 1": {"search": "The potential tried 74 windows and relaxed 41 hops among 45 sites, in 29,669 force calls. The path repeats after 12.1 Å. DFT was run at 3 of its 5 tops, and at 6 of rival paths.", "highest_top": {"energy_above_the_free_gas_eV": {"r²SCAN+rVV10": 0.36, "rev-vdW-DF2": 0.41, "PBE0-D3(BJ)": 0.41, "r²SCAN": 0.58}, "r²SCAN+rVV10": {"zero-point_energy_above_the_free_gas's_eV": 0.04, "gas's_wavenumbers_per_cm": [100, 150, 180, 220, 2500], "gas's_bonds_Å": [1.111], "nearest_contacts_Å": "N···H 2.46, N···H 2.51, N···H 2.55, N···O 2.68, N···H 2.76, N···H 2.78", "gas's_Bader_charge": -0.02, "from_its_centre_to_the_untouched_film's_nearest_atom_Å": 1.83, "film's_largest_move_Å": "H 1.18", "film's_strain_energy_eV": 0.28, "film's_bonds_changed": "none", "gas's_atoms_from_its_centre_Å": "N -0.01 0.31 0.46; N 0.01 -0.31 -0.46", "film's_atoms_within_4_Å_of_that_centre": "H 0.13 1.52 -2.10; O 2.55 -0.45 0.67; H -2.06 1.69 -0.82; O -2.47 -0.98 1.01; H -1.64 2.24 0.82; H -1.30 -2.26 -1.37; O 1.04 -2.55 1.30; C -2.45 1.87 0.19; H -1.14 0.51 -2.83; C -0.33 1.21 -3.04; Si 3.30 0.88 0.15; Si 2.52 -1.89 1.38; Si -3.31 0.39 0.86; O 2.61 2.16 0.88; O 3.16 1.05 -1.46; Si -2.53 -2.58 0.69; H 0.12 1.64 3.31; C -2.21 -2.81 -1.10; O -1.43 -3.37 1.58"}}, "barrier_to_diffusion_eV": {"r²SCAN+rVV10": 0.58, "rev-vdW-DF2": 0.61, "PBE0-D3(BJ)": 0.64, "r²SCAN": 0.63}, "the_step_across_that_top_in_r²SCAN+rVV10": {"gas's_move_Å": 5.2, "film's_largest_move_Å": 1.0, "smallest_ring_found_that_the_gas_passes_through": "Si₁₂O₁₂", "top_above_the_minima_on_its_two_sides,_at_the_relaxations'_settings_eV": [0.32, 0.42]}}, "cell 2": {"search": "The potential tried 72 windows and relaxed 34 hops among 37 sites, in 19,229 force calls. The path repeats after 12.1 Å. DFT was run at 3 of its 7 tops, and at 2 of rival paths.", "highest_top": {"energy_above_the_free_gas_eV": {"r²SCAN+rVV10": 0.03, "rev-vdW-DF2": 0.07, "PBE0-D3(BJ)": 0.03, "r²SCAN": 0.18}, "r²SCAN+rVV10": {"it_is": "the highest of a few structures that were relaxed across the path, as no saddle converged near the proposed one", "zero-point_energy_above_the_free_gas's_eV": 0.02, "gas's_wavenumbers_per_cm": [70, 70, 110, 140, 2490], "gas's_bonds_Å": [1.112], "nearest_contacts_Å": "N···H 2.48, N···H 2.64, N···H 2.76, N···H 2.87, N···H 2.93, N···H 2.97", "gas's_Bader_charge": -0.01, "from_its_centre_to_the_untouched_film's_nearest_atom_Å": 1.79, "film's_largest_move_Å": "H 1.57", "film's_strain_energy_eV": 0.11, "film's_bonds_changed": "none", "gas's_atoms_from_its_centre_Å": "N 0.37 0.22 0.35; N -0.37 -0.22 -0.35", "film's_atoms_within_4_Å_of_that_centre": "H 0.41 -1.69 1.93; H -0.91 2.57 -0.28; H 2.05 1.00 -1.53; H 0.70 2.10 -1.86; H -1.26 -2.18 1.56; H -1.71 1.36 2.23; H -0.90 0.00 3.03; C -0.30 -2.52 1.95; C 1.57 1.61 -2.31; H 0.98 -1.83 -2.55; H -2.59 2.02 -0.16; C -1.93 2.74 -0.64; H 1.21 0.93 -3.09; H -1.94 2.56 -1.72; C -1.60 0.83 3.18; H 3.41 1.06 1.37"}}, "barrier_to_diffusion_eV": {"r²SCAN+rVV10": 0.25, "rev-vdW-DF2": 0.29, "PBE0-D3(BJ)": 0.26, "r²SCAN": 0.23}}, "cell 3": {"search": "The potential tried 74 windows and relaxed 44 hops among 67 sites, in 37,596 force calls. The path repeats after 11.7 Å. DFT was run at 1 of its 2 tops, and at 6 of rival paths.", "highest_top": {"energy_above_the_free_gas_eV": {"r²SCAN+rVV10": 0.56, "rev-vdW-DF2": 0.6, "PBE0-D3(BJ)": 0.62, "r²SCAN": 0.78}, "r²SCAN+rVV10": {"it_is": "a converged saddle", "zero-point_energy_above_the_free_gas's_eV": 0.04, "gas's_wavenumbers_per_cm": [90, 130, 180, 210, 2490], "gas's_bonds_Å": [1.113], "nearest_contacts_Å": "N···H 2.46, N···H 2.50, N···H 2.56, N···H 2.64, N···O 2.73, N···C 2.95", "gas's_Bader_charge": -0.02, "from_its_centre_to_the_untouched_film's_nearest_atom_Å": 0.53, "film's_largest_move_Å": "H 2.87", "film's_strain_energy_eV": 0.55, "film's_bonds_changed": "none", "gas's_atoms_from_its_centre_Å": "N -0.06 -0.14 -0.54; N 0.06 0.14 0.54", "film's_atoms_within_4_Å_of_that_centre": "H -1.62 -1.39 1.59; H -2.12 -1.72 -0.07; O -0.12 2.53 -1.12; H 1.82 -1.03 -1.85; C -1.75 -2.18 0.84; H 1.66 1.82 1.61; O 1.00 -2.55 1.60; Si -0.17 -3.12 0.59; O 3.18 0.33 0.64; Si 1.31 3.01 -0.50; O 0.36 -3.18 -0.94; H -2.52 0.97 1.98; C 1.39 2.84 1.33; O 2.47 2.09 -1.19; Si 3.32 0.72 -0.95; C 2.82 -0.65 -2.05; H 0.43 3.08 1.80; H -3.53 0.23 0.73; H -3.10 -1.03 -1.71; Si -1.61 3.00 -1.49; H -1.98 -1.04 -3.08; O -2.25 1.96 -2.56; C -3.50 1.01 1.50; O -2.50 3.08 -0.15; H -2.52 -2.86 1.21"}}, "barrier_to_diffusion_eV": {"r²SCAN+rVV10": 0.81, "rev-vdW-DF2": 0.86, "PBE0-D3(BJ)": 0.89, "r²SCAN": 0.87}, "the_step_across_that_top_in_r²SCAN+rVV10": {"gas's_move_Å": 9.7, "film's_largest_move_Å": 1.8, "smallest_ring_found_that_the_gas_passes_through": "Si₁₃O₁₃", "top_above_the_minima_on_its_two_sides,_at_the_relaxations'_settings_eV": [0.79, 0.8]}}, "cell 4": {"search": "The potential tried 74 windows and relaxed 38 hops among 47 sites, in 32,684 force calls. The path repeats after 16.9 Å. DFT was run at 1 of its 7 tops, and at 5 of rival paths.", "highest_top": {"energy_above_the_free_gas_eV": {"r²SCAN+rVV10": 0.4, "rev-vdW-DF2": 0.49, "PBE0-D3(BJ)": 0.48, "r²SCAN": 0.63}, "r²SCAN+rVV10": {"it_is": "a structure that was relaxed across the path, where the energy was still rising", "zero-point_energy_above_the_free_gas's_eV": 0.04, "gas's_wavenumbers_per_cm": [150, 160, 200, 230, 2490], "gas's_bonds_Å": [1.113], "nearest_contacts_Å": "N···H 2.44, N···H 2.50, N···H 2.58, N···O 2.73, N···H 2.80, N···O 2.81", "gas's_Bader_charge": -0.03, "from_its_centre_to_the_untouched_film's_nearest_atom_Å": 2.17, "film's_largest_move_Å": "H 2.10", "film's_strain_energy_eV": 0.29, "film's_bonds_changed": "none", "gas's_atoms_from_its_centre_Å": "N 0.22 0.32 0.40; N -0.22 -0.32 -0.40", "film's_atoms_within_4_Å_of_that_centre": "H 2.12 -1.40 -0.40; H 1.92 1.36 -1.11; H 0.66 2.50 -0.62; O 0.60 -1.34 2.52; O -1.72 -0.09 2.41; O -2.96 -0.66 0.13; H 2.98 -0.20 0.59; C 2.74 -1.26 0.49; C 1.71 2.41 -0.88; O -0.01 -3.15 -0.24; Si -2.88 0.35 1.41; H 0.74 2.72 1.74; O -2.59 1.87 0.89; O 0.67 -2.05 -2.60; Si -0.49 -0.49 3.35; Si 2.01 -1.99 2.02; H 2.30 2.68 0.00; Si -0.19 -3.20 -1.85"}}, "barrier_to_diffusion_eV": {"r²SCAN+rVV10": 0.66, "rev-vdW-DF2": 0.77, "PBE0-D3(BJ)": 0.76, "r²SCAN": 0.72}}, "cell 5": {"search": "The potential tried 74 windows and relaxed 51 hops among 56 sites, in 43,684 force calls. The path repeats after 12.0 Å. DFT was run at 4 of its 6 tops, and at 3 of rival paths.", "highest_top": {"energy_above_the_free_gas_eV": {"r²SCAN+rVV10": 0.5, "rev-vdW-DF2": 0.69, "PBE0-D3(BJ)": 0.55, "r²SCAN": 0.74}, "r²SCAN+rVV10": {"zero-point_energy_above_the_free_gas's_eV": 0.04, "gas's_wavenumbers_per_cm": [100, 120, 170, 190, 2490], "gas's_bonds_Å": [1.112], "nearest_contacts_Å": "N···H 2.47, N···H 2.53, N···H 2.57, N···H 2.61, N···H 2.72, N···O 2.92", "gas's_Bader_charge": -0.02, "from_its_centre_to_the_untouched_film's_nearest_atom_Å": 1.34, "film's_largest_move_Å": "H 1.35", "film's_strain_energy_eV": 0.54, "film's_bonds_changed": "none", "gas's_atoms_from_its_centre_Å": "N 0.27 0.35 -0.34; N -0.27 -0.35 0.34", "film's_atoms_within_4_Å_of_that_centre": "H -0.23 2.05 1.57; H 2.40 -1.01 -0.32; H 1.43 -2.12 0.65; H -1.02 2.54 0.06; C 2.14 -2.06 -0.16; C -1.12 2.52 1.15; H -1.92 -2.46 -0.11; O 0.50 -1.81 -2.50; O -3.04 0.37 0.91; O -0.03 0.61 -3.30; O -1.95 -1.01 -2.57; H 2.85 0.47 -2.01; Si -0.54 -0.94 -3.36; O 2.13 1.13 2.61; Si -2.67 1.72 1.69; Si 1.50 -2.79 -1.71; O 2.77 2.40 0.37; O 1.87 -1.51 2.89; C -2.79 -2.47 0.56; H -2.43 -2.57 1.59; Si -3.80 -0.95 0.32"}}, "barrier_to_diffusion_eV": {"r²SCAN+rVV10": 0.73, "rev-vdW-DF2": 0.92, "PBE0-D3(BJ)": 0.78, "r²SCAN": 0.77}, "the_step_across_that_top_in_r²SCAN+rVV10": {"gas's_move_Å": 5.3, "film's_largest_move_Å": 1.1, "smallest_ring_found_that_the_gas_passes_through": "Si₁₂O₁₂", "top_above_the_minima_on_its_two_sides,_at_the_relaxations'_settings_eV": [0.06, 0.68]}}}, "notes_on_the_results": {"doubts": ["The relaxations from the two sides of cell 2's highest top ended in about the same place, so DFT hasn't shown what it joins.", "The relaxations from the two sides of cell 4's highest top ended in about the same place, so DFT hasn't shown what it joins.", "At cell 4's highest top, no saddle was accepted, and the energy was still rising along the proposed direction, so that value could be too low or too high.", "At cell 5's lowest site, the relaxation stopped at its limit, with forces of up to 0.03 eV/Å."]}, "run_times": ["r²SCAN+rVV10 relaxation and vibrations of the free gas, in VASP (2 atoms): 443 s on 16 vCPUs (Intel Xeon).", "single points in r²SCAN+rVV10, then rev-vdW-DF2, then r²SCAN, then PBE0-D3(BJ), in VASP, 16 runs (2 to 127 atoms): 156 to 1,964 s each on 16 vCPUs (AMD EPYC, Intel Xeon).", "r²SCAN+rVV10 relaxation of the film alone, in VASP, 10 runs (125 atoms): 247 to 616 s each on 16 vCPUs (AMD EPYC, Intel Xeon).", "the search for sites and paths with the learned potential PET-MAD-S 1.6, 5 runs (127 atoms): 3,209 to 7,214 s each on 16 vCPUs (AMD EPYC).", "r²SCAN+rVV10 relaxation of the gas at a site, in VASP, 20 runs (127 atoms): 181 to 2,330 s each on 16 vCPUs (AMD EPYC, Intel Xeon).", "r²SCAN+rVV10 search for the saddle at a top, in VASP, 34 runs (127 atoms): 451 to 5,932 s each on 16 vCPUs (AMD EPYC, Intel Xeon).", "r²SCAN+rVV10 relaxations from both sides of the highest top, in VASP, 5 runs (127 atoms): 972 to 2,377 s each on 16 vCPUs (AMD EPYC, Intel Xeon).", "single points in r²SCAN+rVV10, in VASP, 10 runs (125 atoms): 224 to 422 s each on 16 vCPUs (AMD EPYC, Intel Xeon).", "r²SCAN+rVV10 vibrations of the gas in the held film, in VASP, 10 runs (127 atoms): 547 to 1,070 s each on 16 vCPUs (AMD EPYC, Intel Xeon)."]}